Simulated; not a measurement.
{"fragment": "SiICH3", "formula": "SiCH3I", "face": "hexagonal MoSi₂(10-11)", "about": "Part of a network of reactions for the thermal atomic layer deposition of MoSi2 on itself. The slab was cut from the crystal at rev-vdW-DF2's lattice (a = 4.612, c = 6.600 Å), and is 6.8 Å thick, with its lowest 45% of atoms held and Si outermost. In rev-vdW-DF2 it had the lowest surface energy, by only 0.7%, of 24 endings of 6 low-index faces that aren't polar, each in its smallest cell, at chemical potentials midway between those of the film's equilibria with its two neighbouring solids. In rev-vdW-DF2's tests of this slab with Cl, CO and an adatom, a finer k-mesh than the energies' moved an energy of adsorption by up to 0.02 eV (1.5%), a wider cell (where the site was the same) by 0.02 eV (1.3%), and more held layers by 0.03 eV (2.0%), where the percentages are of those energies' mean size. The solid MoSi2 of a cycle's reactions is the usual form, against which this one's static energy is +0.028 eV an atom in rev-vdW-DF2. The film is taken to be this form of the crystal, though it may grow in another, or be amorphous.", "method": "Plane-wave PAW DFT. rev-vdW-DF2 made the structures and vibrations, from starts that learned potentials proposed, and r²SCAN+rVV10, optB88-vdW and RPBE are single points on those structures. optB88-vdW is close kin to rev-vdW-DF2, so their agreement shows little, and RPBE has no dispersion, so it binds large fragments too weakly. A star marks what is adsorbed. Each fragment is alone in its cell on a clean face, where a film that grows is crowded and rough. Energies are electronic, with no zero-point energy unless they say so. The slab is Mo18Si42, with its lowest 27 atoms held, in a cell of 1.07 nm² by 22.5 Å, with a dipole correction. Its k-mesh is 2×2 shifted for structures and 3×3 for energies, which are extrapolated from a Gaussian smearing of 0.2 eV. Each energy had a search for lower electronic states. rev-vdW-DF2's also tested for a magnet, and the other methods have spin only where it found one. Free molecules and solids were relaxed in rev-vdW-DF2 too, in cells and meshes of their own, and each method has one cutoff for them and the slab. Atoms count as bonded within 1.22 times the sum of their covalent radii plus 0.1 Å, and hollows of different stacking aren't told apart. Wavenumbers are with the slab held still, so by the reduced mass the stretch of a bond to one of its atoms is too low, by up to about half where that atom is much the lighter.", "search": "The learned potential PET-MAD relaxed 112 starts, which were made by docking it at random sites. It then tried 64 changes to the lowest. Another learned potential relaxed 144 more starts. DFT relaxed 6 of the proposed structures.", "known_errors": ["Against 9 binding energies of H, O and small molecules on Ru, Rh and Ir, derived from measurements, the mean absolute error was 0.33 eV (29% of the mean size) in rev-vdW-DF2, 0.49 (43%) in r²SCAN+rVV10, 0.33 (29%) in optB88-vdW and 0.29 (25%) in RPBE. In rev-vdW-DF2, all of them were too strong. RPBE's error is mostly that of NH₃ and two alkanes, which it binds too weakly or not at all. In rev-vdW-DF2, 7 differences between them of over 0.2 eV (0.61 on average) were 25% off, and 100% had the right sign. So rev-vdW-DF2 missed our pass mark (0.2 eV and 25%, with differences under 50% off and 85% right in sign). Trends between faces are barely tested. No measured case had a halogen, a precursor or a large ligand, or was on Mo or a compound.", "A random 75 early fragments were searched again, about three times as hard and from another seed. In rev-vdW-DF2 that found a state over 0.1 eV lower (3% of a mean formation energy) in 6 of them, by at most 0.8 eV. The larger ones among them had had about 50 to 65 starts on PET-MAD, where later ones have 112."], "first_starts_that_became_something_else_on_PET-MAD": {"SiCH3* + I*": 21}, "formation_energy_eV": {"reaction": "CH4(g) + SiH4(g) + HI(g) → SiICH3* + 3 H2(g)", "rev-vdW-DF2": -1.72, "r²SCAN+rVV10": -1.76, "optB88-vdW": -1.68, "RPBE": -0.65, "range": "1.11 eV, 76% of their mean size (0.08 eV without RPBE)", "signs": "agree"}, "in_rev-vdW-DF2": {"bonded": "Si to 1 Mo and 1 Si; I to 1 Si", "bonds_to_the_slab_Å": {"Si5–Si(s)": [2.38], "Si5–Mo(s)": [2.5], "I6–Si(s)": [2.86]}, "own_bonds_Å": {"C1–H2": 1.1, "C1–H3": 1.1, "C1–H4": 1.1, "C1–Si5": 1.89, "Si5–I6": 2.68}, "bader_charge_e": -0.04, "bader_charges_e": {"C1": -0.71, "H2": 0.03, "H3": 0.03, "H4": 0.03, "Si5": 0.97, "I6": -0.38}, "work_function_eV": {"clean": 5.07, "with_it": 4.63}, "d_band_centre_of_the_bonded_atoms_when_clean_eV": -0.1, "largest_move_of_a_slab_atom_Å": 0.75, "wavenumbers_cm-1": "40 51 79 107 142 169 194 263 268 674 745 761 1219 1390 1394 2937 3011 3032", "poses_and_their_eV_above_it_on_the_structures_mesh": [["Si to 1 Mo and 1 Si; I to 1 Si", 0.0], ["Si to 1 Mo and 1 Si", 0.16], ["Si to 1 Mo and 1 Si; I to 1 Si", 0.17], ["Si to 1 Mo and 3 Si; I to 1 Mo and 1 Si", 0.3]], "structure_Å": "C1 0.00 0.00 2.75; H2 -0.57 -0.56 3.50; H3 1.02 0.18 3.14; H4 -0.48 0.98 2.59; Si5 0.08 -0.90 1.10; I6 0.77 -3.32 2.02; Mo(s) 0.80 -0.15 -1.18; Si(s) -1.97 -1.71 0.22; Si(s) 0.01 -4.28 -0.57"}, "run_times": ["a search for a fragment's poses with the learned potential PET-MAD (66 atoms): 283 s on 16 vCPUs (AMD EPYC).", "relaxations with a learned potential, and not DFT (66 atoms): 24 s on one shared H100.", "rev-vdW-DF2 relaxation of a slab, 7 runs (60 to 66 atoms): 35 to 302 s each on 16 vCPUs (AMD EPYC, Intel Xeon).", "rev-vdW-DF2 single point on a slab, with a search for lower electronic states, 3 runs (60 to 66 atoms): 17 to 270 s each on 16 vCPUs (AMD EPYC).", "r²SCAN+rVV10 single point on a slab, with a search for lower electronic states, 2 runs (60 to 66 atoms): 61 to 298 s each on 16 vCPUs (AMD EPYC, Intel Xeon).", "optB88-vdW single point on a slab, with a search for lower electronic states, 2 runs (60 to 66 atoms): 37 to 101 s each on 16 vCPUs (AMD EPYC, Intel Xeon).", "RPBE single point on a slab, with a search for lower electronic states, 2 runs (60 to 66 atoms): 30 to 34 s each on 16 vCPUs (AMD EPYC, Intel Xeon).", "rev-vdW-DF2 force constants of an adsorbate by finite differences in the DFT code (66 atoms): 483 s on 16 vCPUs (AMD EPYC)."]}